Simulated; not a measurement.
{"formula": "Tl2Ti(IO3)6", "space_group": "R-3", "property": "lattice thermal conductivity", "of": {"temperature_K": 300}, "method": {"name": "the phonons' Boltzmann equation with three-phonon, four-phonon and isotope scattering, and wave-like tunnelling between branches, on forces from r²SCAN", "program": "The DFT code, phono3py 4.13 and FourPhonon 1.3, with our own scripts for the force constants", "known_error": "In our test of r²SCAN near 300 K on 7 crystals with such strongly damped phonons, it was typically a factor of 1.4 from the measured value, and mostly too low."}, "notes": ["The conductivity is a mean over directions, for the perfect lattice as it is at 0 K, whether or not that survives to this temperature.", "The force constants were fitted to the forces in 52 randomly displaced supercells, with Born charges found by perturbation theory with r²SCAN.", "The strongest bonds set the cubic forces' share, which says little of a loosely held atom.", "The carriers' medians are weighted by the heat that each mode carries, and that of the free path needn't be the product of the other two. These medians follow whichever modes still carry the heat, so more scattering can raise them.", "Branches are counted from the lowest at each wavevector.", "The phonons' mesh has 375 wavevectors, and a listed mode's share of the heat is that of all its equivalent wavevectors together. The modes nearest Γ also stand for the longer waves that the mesh misses, so their shares, and those of the lowest frequencies, depend on the mesh.", "Tunnelling between branches is in the conductivity, and is left out of the shares of the heat and of the medians.", "Wavevectors q are in the reciprocal axes of the conventional cell.", "The vibrations are calculated without spin–orbit coupling, which can shift them with such heavy atoms.", "The remaining notes are on the crystal's structure and ground state.", "The gap in r²SCAN is typically 20 to 30% too narrow, by our tests."], "caution": "Some of these results are doubtful; see the notes after them.", "structure": {"cell": {"a": 11.468, "c": 11.441}, "sites": [["Tl", "6c", 0, 0, 0.3317], ["Ti", "3a", 0, 0, 0], ["I", "18f", 0.019, 0.4035, 0.7765], ["O", "18f", 0.0449, 0.5728, 0.361], ["O", "18f", 0.0571, 0.1542, 0.104], ["O", "18f", 0.0626, 0.5402, 0.1221]], "relaxed_in": "r²SCAN", "starting_structure": "a measured one from the Crystallography Open Database"}, "values": {"conductivity_W_per_m_K": 0.98, "conductivity_by_axis_W_per_m_K": {"a": 1.0, "b": 1.0, "c": 0.92}, "isotopically_pure_conductivity_W_per_m_K": 0.98, "conductivity_in_100_nm_grains_W_per_m_K": 0.87, "conductivity_by_axis_within_one_100_nm_grain_W_per_m_K": {"a": 0.88, "b": 0.88, "c": 0.84}, "frequency_below_which_heat_is_carried_in_100_nm_grains_cm-1": {"50%": 32, "90%": 312}, "percent_of_heat_by_the_lowest_three_branches_in_100_nm_grains": 56, "lattice_thermal_diffusivity_mm2_per_s": 0.48, "isochoric_heat_capacity_MJ_per_m3_K": 2.04, "heat_carriers": {"median_free_path_nm": 14, "median_speed_km_per_s": 1.5, "median_lifetime_ps": 8.6, "percent_of_heat_capacity_that_carries_half_the_heat": 0.62}, "frequency_below_which_heat_is_carried_cm-1": {"50%": 26, "90%": 280}, "percent_of_heat_by_frequency_cm-1": {"0 to 50": 66, "50 to 100": 12, "100 to 150": 6, "150 to 200": 4, "200 to 250": 2, "250 to 300": 1, "300 to 350": 3, "350 to 400": 1, "over 400": 5}, "percent_of_heat_by_branch": {"1": 22, "2": 22, "3": 19, "4": 0, "5": 0, "6": 1, "7 to 81": 35}, "modes_that_carry_the_most_heat": [{"branch": 3, "at": "q = (1/5, 0, 0)", "equivalent_wavevectors": 6, "frequency_cm-1": 22, "speed_km_per_s": 3.0, "lifetime_ps": 19, "percent_of_heat": 8.1}, {"branch": 2, "at": "q = (1/5, 0, 0)", "equivalent_wavevectors": 6, "frequency_cm-1": 15, "speed_km_per_s": 2.0, "lifetime_ps": 26, "percent_of_heat": 5.0}, {"branch": 1, "at": "q = (1/5, 0, 0)", "equivalent_wavevectors": 6, "frequency_cm-1": 11, "speed_km_per_s": 1.6, "lifetime_ps": 31, "percent_of_heat": 3.7}, {"branch": 3, "at": "q = (1/5, 0, 1/5)", "equivalent_wavevectors": 6, "frequency_cm-1": 26, "speed_km_per_s": 2.6, "lifetime_ps": 12, "percent_of_heat": 3.1}, {"branch": 3, "at": "q = (0, 1/5, 1/5)", "equivalent_wavevectors": 6, "frequency_cm-1": 26, "speed_km_per_s": 2.6, "lifetime_ps": 12, "percent_of_heat": 3.0}, {"branch": 1, "at": "q = (1/5, 0, 1/5)", "equivalent_wavevectors": 6, "frequency_cm-1": 16, "speed_km_per_s": 2.0, "lifetime_ps": 18, "percent_of_heat": 2.7}, {"branch": 3, "at": "q = (0, 0, 1/5)", "equivalent_wavevectors": 2, "frequency_cm-1": 18, "speed_km_per_s": 2.9, "lifetime_ps": 22, "percent_of_heat": 2.7}, {"branch": 1, "at": "q = (0, 1/5, 1/5)", "equivalent_wavevectors": 6, "frequency_cm-1": 15, "speed_km_per_s": 1.9, "lifetime_ps": 19, "percent_of_heat": 2.6}], "heat_capacity_weighted_anharmonic_linewidth_percent_of_frequency": 4.0, "cubic_forces_at_classical_thermal_displacements_percent_of_harmonic": 16, "four_phonon_percent_of_heat_carrying_phonons_scattering": 13, "tunnelling_percent_of_conductivity": 37}, "ground_state": {"method": "r²SCAN", "program": "dft", "energy_above_hull_meV_per_atom": 0, "magnetic_order": "none"}, "notes_on_the_results": {"notes": ["The conductivity would be 10% higher without four-phonon scattering, and unchanged in the relaxation-time approximation.", "Our own correction for the longest sound waves, which phono3py's mesh samples poorly, gives 9% of the conductivity.", "The grains' walls are taken to scatter every phonon. The conductivity in grains includes 0.37 W/(m K) of tunnelling, which was calculated again with the walls' scattering added to the modes' widths. The values by axis within one grain include tunnelling.", "Tunnelling isn't calculated again for the mean values without four-phonon scattering and with one isotope of each element, but is held at 0.37 W/(m K).", "By the fitted force constants, the lowest optical mode at Γ is 37 cm⁻¹, moving the atoms mostly perpendicular to c, with 94% of its kinetic energy on Tl; and the lowest mode of the waves that double the cell, at q = (0, 1/2, 1), is 31 cm⁻¹, moving the atoms mostly along c, with 95% of its kinetic energy on Tl. Under 40 cm⁻¹ the fit can be off by tens of cm⁻¹, and can hide a weak instability. A mode can be low because its atoms are heavy, so these shares needn't show which atom is held most loosely.", "At 300 K its phonons are strongly damped. Heat then also shifts their frequencies, which is left out, and can change the value by a third or more.", "A separate calculation of its harmonic spectrum, by frozen waves, found no imaginary mode at its own wavevectors."]}, "run_times": {"this_property": ["Drawing of randomly displaced supercells: 2 s on 4 vCPUs (AMD EPYC).", "r²SCAN single point, 56 runs: from 10 s (81 atoms, 4 k-points) to 2.5 min (135 atoms, 4 k-points) on 16 vCPUs, summing to 25 min.", "r²SCAN DFPT permittivity and Born charges with their ground state (27 atoms, 54 k-points, further k-points of its own for the field's response): 23 s on 16 vCPUs (AMD EPYC).", "phono3py and FourPhonon, phonon Boltzmann transport with three-phonon scattering and randomly sampled four-phonon processes, after a fit of force constants to given forces (27 atoms, 375 three-phonon q-points): 7.6 min on 16 vCPUs (AMD EPYC).", "Together these used 8.9 vCPU-hours."]}}